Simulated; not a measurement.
{"formula": "V2O2(CN2)", "space_group": "P-3m1", "property": "lattice thermal conductivity", "of": {"temperature_K": 600}, "method": {"name": "the phonons' Boltzmann equation with three-phonon, four-phonon and isotope scattering but none by spins, and wave-like tunnelling between branches, on forces from r²SCAN", "program": "The DFT code, phono3py 4.13 and FourPhonon 1.3, with our own scripts for the force constants", "known_error": "In our test of r²SCAN near 300 K on 44 crystals that are bonded in three dimensions, it lay typically 13% above single crystals' measured values and 50% above polycrystals', and one in ten was off by a factor of 2. None of those was a metal or a magnet, or held hydrogen."}, "notes": ["The crystal is taken as perfectly ordered, and any mixing of its elements on one kind of site, as in a solid solution, would usually lower the conductivity, and greatly if their masses differ widely.", "The conductivity is a mean over directions, for the perfect lattice as it is at 0 K, whether or not that survives to this temperature.", "The force constants were fitted to the forces in 114 randomly displaced supercells, with Born charges found by perturbation theory with PBEsol+U, on the crystal as relaxed in that, with a U of 2.4 eV on V.", "The forces are those of the ferromagnetic state that was calculated, at 0 K. Heat that the spins carry is left out, and so is their scattering of phonons. That scattering would lower the lattice's part, above all where the spins are disordered. In our test at 300 K, MnF₂, MnO and MnTe, and NiO and Fe₂O₃ with a U, came out at 0.7 to 1.4 times their measured conductivities, but Cr₂O₃ at 3.4 times.", "The strongest bonds set the cubic forces' share, which says little of a loosely held atom.", "The carriers' medians are weighted by the heat that each mode carries, and that of the free path needn't be the product of the other two. These medians follow whichever modes still carry the heat, so more scattering can raise them.", "Branches are counted from the lowest at each wavevector.", "The phonons' mesh has 1,575 wavevectors, and a listed mode's share of the heat is that of all its equivalent wavevectors together. The modes nearest Γ also stand for the longer waves that the mesh misses, so their shares, and those of the lowest frequencies, depend on the mesh. The four-phonon rates are sampled at random, so the lifetime and share of a mode that is scattered mostly that way can be far off.", "Tunnelling between branches is in the conductivity, and is left out of the shares of the heat and of the medians.", "The heat capacity and the diffusivity too are the vibrations' alone.", "Wavevectors q are in the reciprocal axes of the conventional cell.", "The remaining notes are on the crystal's structure and ground state.", "r²SCAN can choose the wrong magnetic order, or give one to a crystal that really has none."], "caution": "The crystal's structure or ground state is in some doubt; see the notes after the results.", "values": {"conductivity_W_per_m_K": 4.7, "conductivity_by_axis_W_per_m_K": {"a": 4.8, "b": 4.8, "c": 4.3}, "isotopically_pure_conductivity_W_per_m_K": 4.7, "conductivity_in_100_nm_grains_W_per_m_K": 4.1, "conductivity_by_axis_within_one_100_nm_grain_W_per_m_K": {"a": 4.3, "b": 4.3, "c": 3.7}, "frequency_below_which_heat_is_carried_in_100_nm_grains_cm-1": {"50%": 150, "90%": 311}, "percent_of_heat_by_the_lowest_three_branches_in_100_nm_grains": 69, "lattice_thermal_diffusivity_mm2_per_s": 1.3, "isochoric_heat_capacity_MJ_per_m3_K": 3.52, "heat_carriers": {"median_free_path_nm": 5.7, "median_speed_km_per_s": 3.8, "median_lifetime_ps": 1.3, "percent_of_heat_capacity_that_carries_half_the_heat": 2.4}, "frequency_below_which_heat_is_carried_cm-1": {"50%": 131, "90%": 302}, "percent_of_heat_by_frequency_cm-1": {"0 to 50": 11, "50 to 100": 24, "100 to 150": 20, "150 to 200": 17, "200 to 250": 12, "250 to 300": 6, "300 to 350": 3, "350 to 400": 2, "over 400": 5}, "percent_of_heat_by_branch": {"1": 19, "2": 29, "3": 25, "4": 4, "5": 4, "6": 3, "7 to 21": 15}, "modes_that_carry_the_most_heat": [{"branch": 3, "at": "q = (1/15, 0, 0)", "equivalent_wavevectors": 6, "frequency_cm-1": 61, "speed_km_per_s": 7.7, "lifetime_ps": 5.1, "percent_of_heat": 3.0}, {"branch": 1, "at": "q = (1/15, 0, 0)", "equivalent_wavevectors": 6, "frequency_cm-1": 23, "speed_km_per_s": 3.4, "lifetime_ps": 25, "percent_of_heat": 3.0}, {"branch": 3, "at": "q = (1/15, 0, 1/7)", "equivalent_wavevectors": 6, "frequency_cm-1": 76, "speed_km_per_s": 7.3, "lifetime_ps": 5.8, "percent_of_heat": 2.5}, {"branch": 3, "at": "q = (0, 0, 1/7)", "equivalent_wavevectors": 2, "frequency_cm-1": 59, "speed_km_per_s": 9.6, "lifetime_ps": 7.8, "percent_of_heat": 1.9}, {"branch": 3, "at": "q = (0, 1/15, 1/7)", "equivalent_wavevectors": 6, "frequency_cm-1": 74, "speed_km_per_s": 7.1, "lifetime_ps": 3.9, "percent_of_heat": 1.6}, {"branch": 2, "at": "q = (1/15, 1/15, 1/7)", "equivalent_wavevectors": 12, "frequency_cm-1": 62, "speed_km_per_s": 4.7, "lifetime_ps": 4.4, "percent_of_heat": 1.3}, {"branch": 2, "at": "q = (0, 1/15, 1/7)", "equivalent_wavevectors": 6, "frequency_cm-1": 46, "speed_km_per_s": 4.6, "lifetime_ps": 7.3, "percent_of_heat": 1.3}, {"branch": 3, "at": "q = (1/15, 1/15, 1/7)", "equivalent_wavevectors": 12, "frequency_cm-1": 109, "speed_km_per_s": 6.7, "lifetime_ps": 2.0, "percent_of_heat": 1.2}], "heat_capacity_weighted_anharmonic_linewidth_percent_of_frequency": 3.3, "that_linewidth_without_four_phonon_scattering_percent": 2.2, "cubic_forces_at_classical_thermal_displacements_percent_of_harmonic": 21, "four_phonon_percent_of_heat_carrying_phonons_scattering": 22, "tunnelling_percent_of_conductivity": 10}, "structure": {"cell": {"a": 3.264, "c": 7.698}, "sites": [["V", "2d", "1/3", "2/3", 0.3273], ["C", "1a", 0, 0, 0], ["O", "2d", "1/3", "2/3", 0.597], ["N", "2c", 0, 0, 0.159]], "relaxed_in": "r²SCAN", "starting_structure": "a calculated one from the Alexandria database"}, "ground_state": {"method": "r²SCAN", "program": "dft", "energy_above_hull_meV_per_atom": 124, "magnetic_order": "ferromagnetic"}, "notes_on_the_results": {"notes": ["The conductivity would be 47% higher without four-phonon scattering, and 2% lower in the relaxation-time approximation. The rise without four-phonon scattering is more than those collisions' share suggests, partly since it rests on modes with little other scattering, which are sampled coarsely.", "Our own correction for the longest sound waves, which phono3py's mesh samples poorly, gives 7% of the conductivity.", "The grains' walls are taken to scatter every phonon. The conductivity in grains includes 0.45 W/(m K) of tunnelling, which was calculated again with the walls' scattering added to the modes' widths. The values by axis within one grain include tunnelling.", "Tunnelling isn't calculated again for the mean values without four-phonon scattering and with one isotope of each element, but is held at 0.45 W/(m K).", "By the fitted force constants, the lowest optical mode at Γ is 182 cm⁻¹, moving the atoms mostly perpendicular to c, with 50% of its kinetic energy on V and 43% on N; and the lowest mode of the waves that double the cell, at A, is 42 cm⁻¹, moving the atoms mostly perpendicular to c, with 63% of its kinetic energy on V, 20% on O and 17% on N. A mode can be low because its atoms are heavy, so these shares needn't show which atom is held most loosely. But a separate calculation by frozen waves gave 30 cm⁻¹ for the lowest mode of the waves that double the cell. So at least one of the two calculations is off there, and the conductivity may be too.", "A separate calculation of its harmonic spectrum, by frozen waves, found no imaginary mode at its own wavevectors.", "The remaining notes are on the crystal's structure and ground state.", "Without a U, the gap in r²SCAN of a compound with moments on an open d shell can be several times too narrow."]}, "run_times": {"this_property": ["Drawing of randomly displaced supercells: 2 s on 4 vCPUs (AMD EPYC).", "r²SCAN single point, 68 runs (spin-polarised): from 5 s (28 atoms, 20 k-points) to 46 s (35 atoms, 25 k-points) on 16 vCPUs, summing to 13 min.", "r²SCAN single point, 50 runs (spin-polarised): from 14 s (21 atoms, 20 k-points) to 41 s (28 atoms, 18 k-points) on 4 vCPUs (Intel Xeon), summing to 24 min.", "PBEsol+U single point, 5 runs (7 atoms, spin-polarised): from 4 s (72 k-points, light settings) to 12 s (576 k-points) on 4 vCPUs (Intel Xeon), summing to 34 s.", "PBEsol+U search for the lowest filling of the orbitals, 2 runs (7 atoms, 50 k-points, spin-polarised, light settings): 2 to 4 s each on 4 vCPUs (Intel Xeon).", "PBEsol+U relaxation (7 atoms, 144 k-points, spin-polarised, 6 steps): 18 s on 4 vCPUs (Intel Xeon).", "PBEsol+U single point with band energies, 3 runs (7 atoms, 576 k-points, spin-polarised): from 11 s (bands at 26 k-points) to 15 s (bands at 112 k-points) on 4 vCPUs (Intel Xeon), summing to 39 s.", "PBEsol+U DFPT permittivity and Born charges with their ground state (7 atoms, 243 k-points, further k-points of its own for the field's response, spin-polarised): 7 s on 16 vCPUs (AMD EPYC).", "phono3py and FourPhonon, phonon Boltzmann transport with three-phonon scattering and randomly sampled four-phonon processes, after a fit of force constants to given forces (7 atoms, 1,575 three-phonon q-points): 4.4 min on 16 vCPUs (AMD EPYC).", "Together these used 6.3 vCPU-hours."]}}